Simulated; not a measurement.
{"formula": "CsKMoSe4", "space_group": "P2_1/m", "property": "band gap", "method": {"name": "HSE06, without phonons or spin–orbit coupling, but for the values that name the coupling", "program": "dft", "known_error": "In our tests on 150 semiconductors to which it gave 1 to 4 eV, HSE06 missed the measured gap by 0.3 eV on average, and was up to about 1 eV too narrow in ionic ones."}, "notes": ["HSE06's band edges were sought on its k-mesh, at points where the ground state's bands lie at or near their edges, and where its own levels pointed to a narrower gap. So a place that symmetry doesn't fix is usually taken from those bands, and is only rough.", "Coordinates of k are in the reciprocal axes of the conventional cell."], "values": {"band_gap_eV": 1.76, "gap_type": "indirect", "valence_top_at": "zone-boundary point k = (0.5, 0, −0.5)", "conduction_bottom_at": "near k = (0.13, 0, 0.11)", "least_direct_gap_eV": 1.82, "least_direct_gap_at": "near k = (0.41, 0, −0.04)", "band_gap_with_spin_orbit_eV": 1.76}, "structure": {"cell": {"a": 6.678, "b": 7.214, "c": 10.099, "beta": 107.34}, "sites": [["Cs", "2e", 0.2542, 0.25, 0.392], ["K", "2e", 0.6903, 0.25, 0.9859], ["Mo", "2e", 0.1221, 0.25, 0.7828], ["Se", "2e", 0.1978, 0.25, 0.0234], ["Se", "2e", 0.7643, 0.25, 0.675], ["Se", "4f", 0.271, 0.5078, 0.7147]], "relaxed_in": "r²SCAN+rVV10", "starting_structure": "a calculated one from the Alexandria database"}, "ground_state": {"method": "r²SCAN+rVV10", "program": "dft", "energy_above_hull_meV_per_atom": 2, "band_gap_eV": 1.31, "magnetic_order": "none"}, "notes_on_the_results": {"notes": ["Spin–orbit coupling doesn't change the gap in r²SCAN on this structure, and so is taken not to change HSE06's."]}, "run_times": {"this_property": ["HSE06 single point with band energies (14 atoms, 36 k-points, bands at 7 k-points): 53 s on 32 vCPUs (Intel Xeon).", "r²SCAN single point (14 atoms, 24 k-points): 13 s on 4 vCPUs (Intel Xeon).", "r²SCAN single point (14 atoms, 90 k-points): 17 s on 16 vCPUs (Intel Xeon).", "r²SCAN single point with band energies, 3 runs (14 atoms, 24 k-points): from 17 s (bands at 36 k-points) to 26 s (bands at 77 k-points) on 16 vCPUs (Intel Xeon), summing to 68 s.", "r²SCAN+SOC single point with band energies (14 atoms, 24 k-points, with a search for the band edges over many further k-points): 34 s on 16 vCPUs (Intel Xeon).", "Together these used 61 vCPU-minutes.", "Of these, the runs added for a study of the band edges with spin–orbit coupling (methods run: r²SCAN, r²SCAN+SOC) used 33 vCPU-minutes.", "A calculation may also rest on runs that weren't added for it."]}}